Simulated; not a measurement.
{"formula": "Sr6RuIr2O12", "space_group": "C2/m", "property": "Mössbauer parameters", "of": {"nucleus": "99Ru"}, "method": {"name": "r²SCAN", "program": "dft", "known_error": "In our tests its isomer shifts missed 11 measured ones by 0.06 mm/s on average, of a range of 1.9."}, "notes": ["The parameters are for atoms at rest. Velocities are for the γ ray of 89.4 keV. The coupling is eQVzz, for the excited level's tabulated quadrupole moment Q of +231 mb (Stone, IAEA, INDC(NDS)-0833, 2021).", "The hyperfine field rests on the calculated magnetic order, leaves out its orbital and dipolar parts, which can be as large, and isn't given as a value. In our tests on two oxides, with parallel spins, it was 0.9 and 2.9 times the measured one.", "The isomer shift is against Ru metal, from the density at the nucleus by a straight line that is fitted to the measured shifts of 11 sites. Four of those are complex ions, which we calculated in salts of our own choice. We haven't compared this nucleus's calculated couplings with measured ones.", "Spin–orbit coupling is left out, which can move the gradients at and beside Ir. In our tests it moved some heavy elements' by next to nothing, and Bi's in Bi₂Se₃ by over half.", "The gradients are those of the magnetic state, whose order, uneven filling of the orbitals or slight distortion can give a site a gradient or an asymmetry that the structure's symmetry forbids.", "The gradient at Ru depends on how its open d shell is filled, which spin–orbit coupling, left out here, can change. In our tests on four salts of Fe with nearly degenerate d orbitals, the splittings were mostly 1.6 to 3 times too large.", "The remaining notes are on the crystal's structure and ground state.", "Without a U, r²SCAN can turn an insulating oxide or halide with moments into a metal.", "The magnetic orders were compared without spin–orbit coupling, which is strong on Ru and Ir, and can change which is lowest.", "r²SCAN can give a metal moments that are too large, or that the real one lacks, and can choose the wrong order."], "caution": "The crystal's structure or ground state is in some doubt; see the notes after the results.", "values": {"sites": {"Ru": {"isomer_shift_mm_per_s": -0.25, "quadrupole_coupling_mm_per_s": -0.29, "Vzz_1e21_V_per_m2": -3.76, "asymmetry": 0.01, "Vzz_axis": "towards a neighbouring O", "contact_hyperfine_field_T": null}}}, "structure": {"cell": {"a": 16.554, "b": 5.518, "c": 6.918, "beta": 113.51}, "sites": [["Sr", "4i", 0.1188, 0, 0.7076], ["Sr", "4i", 0.2163, 0, 0.2921], ["Sr", "4i", 0.4511, 0, 0.7061], ["Ru", "2a", 0, 0, 0], ["Ir", "4i", 0.3343, 0, -0.0003], ["O", "4e", 0.25, 0.25, 0], ["O", "4i", 0.0536, 0, 0.3227], ["O", "4i", 0.2794, 0, 0.674], ["O", "4i", 0.3881, 0, 0.3254], ["O", "8j", 0.0825, 0.2485, 0.0002]], "relaxed_in": "r²SCAN", "starting_structure": "a calculated one from the Materials Project"}, "ground_state": {"method": "r²SCAN", "program": "dft", "energy_above_hull_meV_per_atom": 16, "magnetic_order": "ferromagnetic", "kind_of_order_is_decided_in_this_method": false}, "notes_on_the_results": {"notes": ["At Ru the calculation gives a contact hyperfine field of −36.0 T, counted as positive along the crystal's net spin moment.", "By Löwdin's projections, Ru's d orbitals hold 6.21 electrons, and dxy + dx²−y² − (dxz + dyz)/2 − dz² is −0.15, with z along the axis of Vzz. These counts move charge from anions to cations, so they compare only between sites with like neighbours, and to about 0.03 electron. A positive imbalance makes Vzz more positive, but uneven p orbitals, which aren't counted, often outweigh it.", "The remaining notes are on the crystal's structure and ground state.", "The magnetic order is undecided, since the lowest states are too close to rank with confidence."]}, "run_times": {"this_property": ["r²SCAN single point with electric field gradients, 2 runs (21 atoms, spin-polarised): 60 s (315 k-points) and 2.0 min (720 k-points) on 16 vCPUs (AMD EPYC).", "r²SCAN single point (21 atoms, 360 k-points, spin-polarised): 1.7 min on 16 vCPUs (AMD EPYC).", "Together these used 76 vCPU-minutes."]}}